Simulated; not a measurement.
{"formula": "BiMgPuO6", "space_group": "P-31c", "property": "refractive index and optical absorption", "method": {"name": "r²SCAN by independent particles, moved to HSE06's gap, without excitons, local fields, phonons or spin–orbit coupling", "program": "dft", "known_error": "We have no test on magnets, and in our tests on 54 other crystals with direct gaps over 1.2 eV, it missed the refractive index measured below the gap by 3% on average."}, "notes": ["In a magnet one shift for all transitions is crude, and those within an ion's own shell, which colour many such crystals, are missing. With Bi and Pu, spin–orbit coupling could lower the edge by anything from almost nothing to about 1.2 eV, and no value from this spectrum is corrected for that. If p, d or f levels of Bi and Pu form a band edge, spin–orbit coupling mixes them, which can brighten a weak or forbidden transition, though not one that parity forbids, and can shrink the spread between polarisations. r²SCAN misplaces the f levels of Pu, so the transitions from or to them are unreliable.", "Spin–orbit coupling, which is left out, splits a partly filled f shell, and may change the gap and this spectrum markedly.", "The onsets share the error of HSE06's gap. We have no test on such magnets, and in our tests on four magnetic dioxides of actinides HSE06 missed the measured gap by 0.3 eV on average.", "The remaining notes are on the crystal's structure and ground state.", "A partly filled 5f shell has several states in r²SCAN, and a calculation can end in one that is up to 0.1 eV per atom above the lowest, with another gap and another ranking of the magnetic orders.", "r²SCAN puts the filled 5f levels of plutonium too high and the empty ones too low, so the real gap may be much wider than r²SCAN's, as it was by 1.5 to 2 eV in our tests of three dioxides.", "With spin–orbit coupling a gap in r²SCAN is usually too narrow, so it needn't be nearer the real one than the gap without.", "r²SCAN can choose the wrong magnetic order, or give one to a crystal that really has none."], "caution": "Some of these results are doubtful; see the notes after them.", "structure": {"cell": {"a": 5.368, "c": 9.883}, "sites": [["Bi", "2b", 0, 0, 0], ["Mg", "2c", "1/3", "2/3", 0.25], ["Pu", "2d", "2/3", "1/3", 0.25], ["O", "12i", 0.0127, 0.3635, 0.6392]], "relaxed_in": "r²SCAN", "starting_structure": "a calculated one from the Alexandria database"}, "values": {"refractive_index_at_long_wavelengths": 2.5, "electronic_permittivity": 6.25, "refractive_index_at_589_nm": 2.86, "refractive_index_at_589_nm_by_polarisation": {"across c": 2.8, "along c": 2.97}, "birefringence_at_long_wavelengths": 0.004, "birefringence_at_589_nm": 0.172, "abbe_number": null, "onset_of_direct_absorption_at_1_per_μm_eV": 2.34, "onset_above_band_gap_eV": 0.23, "onset_of_direct_absorption_at_10_per_μm_eV": 2.43, "direct_absorption_at_589_nm_per_μm": 0, "efficiency_of_an_ideal_solar_cell_0.5_μm_thick_by_direct_absorption_percent": 14.0}, "ground_state": {"method": "r²SCAN", "program": "dft", "energy_above_hull_meV_per_atom": 39, "magnetic_order": "antiferromagnetic"}, "notes_on_the_results": {"notes": ["Every transition is moved up by 0.96 eV, which makes the least direct gap 2.15 eV, as in HSE06. The band gap in HSE06 is 2.11 eV, and without phonons nothing is absorbed between the two.", "The transition across r²SCAN's least direct gap is forbidden or nearly so: its Kane energy 2|p|²/m is under 0.01 eV. The first transition at that point whose mean Kane energy is 1 eV or more lies 2.60 eV higher.", "Some polarisation reaches 1 per μm at 2.33 eV, and at 2.42 eV all of them do, a spread of 0.09 eV. By axis, it is first reached at 2.42 eV across c and 2.33 eV along c.", "Up to 9 eV, the mean ε₂, smoothed by 0.1 eV, has peaks of 5.5 at 2.9 eV, 6.5 at 3.8 eV, 7.8 at 6.8 eV and 5.2 at 8.2 eV.", "The mean index rises by 0.2589 from 656 to 486 nm, for an Abbe number of 7.2, which doesn't count, since the crystal absorbs at or near those wavelengths.", "Sunlight (AM1.5G) offers 12.2 mA/cm² above the band gap of 2.11 eV, of which a film 500 nm thick on a mirror, with no reflection at its front, absorbs 8.5. With only the radiative loss of a perfect absorber with that gap, a film's efficiency would be 14.0%.", "The order of its spins splits polarisations that the given structure makes alike, so the spread of the onsets is unsure, and the birefringence may owe something to that order.", "The remaining notes are on the crystal's structure and ground state.", "The ground state's moments on plutonium are the spins alone, without the orbital moments that spin–orbit coupling brings. The real moments on plutonium, and their order, may be quite different, or they may vanish.", "The ground state's band edges weren't searched for again with spin–orbit coupling, so its gap with that may be too wide."]}, "run_times": {"this_property": ["HSE06 single point with band energies, 2 runs (36 atoms, 16 k-points, bands at 5 k-points, spin-polarised): 12 to 20 min each on 16 vCPUs (Intel Xeon).", "PBEsol+U single point, 2 runs (36 atoms, 6 k-points, spin-polarised): 23 to 24 s each on 4 vCPUs (Intel Xeon).", "PBEsol+U search for the lowest filling of the orbitals (36 atoms, 6 k-points, spin-polarised, light settings): 18 s on 4 vCPUs (Intel Xeon).", "r²SCAN single point with independent-particle optics, 2 runs (36 atoms, 96 k-points, spin-polarised): 72 s (1 k-point for the optics, 94 empty bands) and 48 min (154 empty bands, k·p interpolation between the k-points) on 16 vCPUs (Intel Xeon).", "Together these used 22 vCPU-hours."]}}